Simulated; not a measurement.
{"material": "amorphous Ge₀.₇Y₀.₃O₁.₈₅ on GaN", "family": "amorphous insulators on GaN and silicon carbide", "design": {"channel": "GaN", "host": "Ge", "guest": "Y", "share": 0.3, "nitrogen": 0}, "what": "one periodic stack of amorphous Ge₀.₇Y₀.₃O₁.₈₅ and GaN(0001), with two interfaces", "formula": "Ga120Y12Ge28H18N120O83", "method": "Quenched from the melt with the learned potential PET-MAD, and partly relaxed in r²SCAN with the channel's inner planes held. The barriers use this stack's line-up, HSE06 edges for the channel, and dielectric-dependent PBE0 edges for the vibrating glass. The channel is two mirrored halves, whose backs are capped with hydrogen and face each other across a gap.", "check_against_measurements": {"summary": "Barriers for holes were compared with 18 photoemission values from three groups, mostly of simple oxides on GaN. A change of insulator within one group's values was 0.63 eV off, against 1.03 eV for predicting no change, but among the metal oxides alone it was hardly better than predicting no change. Barriers for electrons failed the same check (1.6 eV off, no better than no change), and oxynitrides, the interface's own dipole and the other properties are unchecked.", "properties": {"barrier for holes": {"bar": "missed, with an error in a change of 0.63 eV, where 0.5 was allowed and predicting no change gives 1.03", "least_change_taken_as_resolved": "0.65 eV"}}, "failed": {"barrier for electrons": "an error in a change of 1.63 eV, against a bar of 0.50 and 1.60 for predicting no change"}}, "known_limit": "Against 12 measured cases on GaN and SiC, ten of this method's conduction edges were within about 0.8 eV, as often high as low. MgO's was about 3 eV too low, and that of an oxide of Al and Ti 1.5 eV too high. So a change in the barrier for electrons between insulators was no better than predicting none.", "caveats": ["By our own rule, a cell is partly crystallised if its cations' strongest Bragg peak is over half a perfect crystal's. Glassy ones have 0.15 to 0.4 of it, and some lie between.", "The hybrid's gaps of these glasses can miss those of real films by about 2 eV either way. Silica's is 9.9 eV against a measured 8.9 (Afanas'ev and Stesmans, 2000), and MgO's barriers on GaN are 2.3 eV for holes and 0.1 for electrons, against a measured 1.2 and 2.8 (Supardan and colleagues, 2019)."], "quench_ps": 13.8, "partly_crystallised": false, "strongest_bragg_peak_of_the_cations": 0.189, "barriers_ev": {"electrons": 1.839, "holes": 1.073}, "r2scan_gap_at_one_k_point_ev": 2.027, "largest_force_left_ev_angstrom": 0.141, "structure_from_learned_potential": {"lattice_angstrom": [[9.567, 5.524, 0.0], [-9.567, 5.524, 0.0], [0.0, 0.0, 47.551]], "sites_fractional": [["Ga", 0.0001, 0.5, 0.5884], ["Ga", 0.1699, 0.8368, 0.5888], ["Ga", 0.0067, 0.0032, 0.5878], ["Ga", 0.1689, 0.3366, 0.5889], ["Ga", 0.3307, 0.6671, 0.5905], ["Ga", 0.3357, 0.1725, 0.5912], ["Ga", 0.5067, 0.5073, 0.5903], ["Ga", 0.6673, 0.8386, 0.5877], ["Ga", 0.5, 0.0031, 0.5916], ["Ga", 0.669, 0.3318, 0.59], ["Ga", 0.8433, 0.6701, 0.5883], ["Ga", 0.8333, 0.1689, 0.5877], ["N", 0.1654, 0.6667, 0.576], ["N", 0.3379, 0.0091, 0.5765], ["N", 0.1715, 0.1719, 0.5761], ["N", 0.3394, 0.5036, 0.5767], ["N", 0.4967, 0.8346, 0.577], ["N", 0.5038, 0.3384, 0.5783], ["N", 0.6741, 0.6718, 0.5769], ["N", 0.8378, 0.0023, 0.576], ["N", 0.6656, 0.1671, 0.5755], ["N", 0.8325, 0.4973, 0.5761], ["N", 0.006, 0.8383, 0.5749], ["N", 0.0013, 0.3352, 0.5755], ["Ga", 0.1668, 0.6668, 0.5352], ["Ga", 0.3347, 0.002, 0.5357], ["Ga", 0.1681, 0.1676, 0.5352], ["Ga", 0.3344, 0.5007, 0.5356], ["Ga", 0.4985, 0.8338, 0.5357], ["Ga", 0.5002, 0.3336, 0.5361], ["Ga", 0.6675, 0.6669, 0.5354], ["Ga", 0.8342, 0.0004, 0.5349], ["Ga", 0.6657, 0.1663, 0.5351], ["Ga", 0.8329, 0.4989, 0.535], ["Ga", 0.0013, 0.8341, 0.5345], ["Ga", 0.0002, 0.3336, 0.5349], ["N", 0.0, 0.5, 0.522], ["N", 0.1667, 0.8333, 0.522], ["N", 0.0, 0.0, 0.522], ["N", 0.1667, 0.3333, 0.522], ["N", 0.3333, 0.6667, 0.522], ["N", 0.3333, 0.1667, 0.522], ["N", 0.5, 0.5, 0.522], ["N", 0.6667, 0.8333, 0.522], ["N", 0.5, 0.0, 0.522], ["N", 0.6667, 0.3333, 0.522], ["N", 0.8333, 0.6667, 0.522], ["N", 0.8333, 0.1667, 0.522], ["Ga", 0.0, 0.5, 0.4808], ["Ga", 0.1667, 0.8333, 0.4808], ["Ga", 0.0, 0.0, 0.4808], ["Ga", 0.1667, 0.3333, 0.4808], ["Ga", 0.3333, 0.6667, 0.4808], ["Ga", 0.3333, 0.1667, 0.4808], ["Ga", 0.5, 0.5, 0.4808], ["Ga", 0.6667, 0.8333, 0.4808], ["Ga", 0.5, 0.0, 0.4808], ["Ga", 0.6667, 0.3333, 0.4808], ["Ga", 0.8333, 0.6667, 0.4808], ["Ga", 0.8333, 0.1667, 0.4808], ["N", 0.1667, 0.6667, 0.4673], ["N", 0.3333, 1.0, 0.4673], ["N", 0.1667, 0.1667, 0.4673], ["N", 0.3333, 0.5, 0.4673], ["N", 0.5, 0.8333, 0.4673], ["N", 0.5, 0.3333, 0.4673], ["N", 0.6667, 0.6667, 0.4673], ["N", 0.8333, 1.0, 0.4673], ["N", 0.6667, 0.1667, 0.4673], ["N", 0.8333, 0.5, 0.4673], ["N", 0.0, 0.8333, 0.4673], ["N", 1.0, 0.3333, 0.4673], ["Ga", 0.1667, 0.6667, 0.4262], ["Ga", 0.3333, 1.0, 0.4262], ["Ga", 0.1667, 0.1667, 0.4262], ["Ga", 0.3333, 0.5, 0.4262], ["Ga", 0.5, 0.8333, 0.4262], ["Ga", 0.5, 0.3333, 0.4262], ["Ga", 0.6667, 0.6667, 0.4262], ["Ga", 0.8333, 1.0, 0.4262], ["Ga", 0.6667, 0.1667, 0.4262], ["Ga", 0.8333, 0.5, 0.4262], ["Ga", 0.0, 0.8333, 0.4262], ["Ga", 1.0, 0.3333, 0.4262], ["N", 0.0, 0.5, 0.4127], ["N", 0.1667, 0.8333, 0.4127], ["N", 0.0, 0.0, 0.4127], ["N", 0.1667, 0.3333, 0.4127], ["N", 0.3333, 0.6667, 0.4127], ["N", 0.3333, 0.1667, 0.4127], ["N", 0.5, 0.5, 0.4127], ["N", 0.6667, 0.8333, 0.4127], ["N", 0.5, 0.0, 0.4127], ["N", 0.6667, 0.3333, 0.4127], ["N", 0.8333, 0.6667, 0.4127], ["N", 0.8333, 0.1667, 0.4127], ["Ga", 0.0, 0.5, 0.3716], ["Ga", 0.1667, 0.8333, 0.3716], ["Ga", 0.0, 0.0, 0.3716], ["Ga", 0.1667, 0.3333, 0.3716], ["Ga", 0.3333, 0.6667, 0.3716], ["Ga", 0.3333, 0.1667, 0.3716], ["Ga", 0.5, 0.5, 0.3716], ["Ga", 0.6667, 0.8333, 0.3716], ["Ga", 0.5, 0.0, 0.3716], ["Ga", 0.6667, 0.3333, 0.3716], ["Ga", 0.8333, 0.6667, 0.3716], ["Ga", 0.8333, 0.1667, 0.3716], ["N", 0.1667, 0.6667, 0.3581], ["N", 0.3333, 1.0, 0.3581], ["N", 0.1667, 0.1667, 0.3581], ["N", 0.3333, 0.5, 0.3581], ["N", 0.5, 0.8333, 0.3581], ["N", 0.5, 0.3333, 0.3581], ["N", 0.6667, 0.6667, 0.3581], ["N", 0.8333, 1.0, 0.3581], ["N", 0.6667, 0.1667, 0.3581], ["N", 0.8333, 0.5, 0.3581], ["N", 0.0, 0.8333, 0.3581], ["N", 1.0, 0.3333, 0.3581], ["H", 0.3333, 1.0, 0.3367], ["H", 0.1667, 0.1667, 0.3367], ["H", 0.3333, 0.5, 0.3367], ["H", 0.5, 0.8333, 0.3367], ["H", 0.6667, 0.6667, 0.3367], ["H", 0.6667, 0.1667, 0.3367], ["H", 0.8333, 0.5, 0.3367], ["H", 0.0, 0.8333, 0.3367], ["H", 1.0, 0.3333, 0.3367], ["Ga", 0.008, 0.4956, 0.0011], ["Ga", 0.1621, 0.8279, 0.9986], ["Ga", 1.0, 0.9962, 0.9994], ["Ga", 0.1641, 0.3281, 0.0033], ["Ga", 0.3384, 0.6716, 0.0008], ["Ga", 0.3362, 0.1653, 0.0013], ["Ga", 0.4958, 0.4958, 0.0008], ["Ga", 0.6677, 0.8345, 0.9987], ["Ga", 0.4976, 0.001, 0.0018], ["Ga", 0.6712, 0.3394, 0.9959], ["Ga", 0.8335, 0.6725, 0.0001], ["Ga", 0.8289, 0.1636, 0.9989], ["N", 0.1695, 0.6646, 0.0138], ["N", 0.3287, 0.9951, 0.0137], ["N", 0.167, 0.1633, 0.0143], ["N", 0.3298, 0.4992, 0.0138], ["N", 0.5043, 0.8361, 0.0143], ["N", 0.5039, 0.3336, 0.0131], ["N", 0.6624, 0.6659, 0.013], ["N", 0.8345, 0.9992, 0.0127], ["N", 0.6662, 0.1717, 0.0128], ["N", 0.8407, 0.5037, 0.0117], ["N", 0.0014, 0.8341, 0.0141], ["N", 0.9956, 0.326, 0.0142], ["Ga", 0.1672, 0.6669, 0.0546], ["Ga", 0.3322, 0.9987, 0.0546], ["Ga", 0.1664, 0.1652, 0.055], ["Ga", 0.3333, 0.5005, 0.0549], ["Ga", 0.5013, 0.8338, 0.0549], ["Ga", 0.5015, 0.3334, 0.0542], ["Ga", 0.6664, 0.6672, 0.0543], ["Ga", 0.8337, 0.9999, 0.054], ["Ga", 0.6671, 0.1685, 0.0539], ["Ga", 0.8338, 0.5002, 0.0536], ["Ga", 0.0007, 0.8337, 0.0545], ["Ga", 0.9985, 0.332, 0.0551], ["N", 0.0, 0.5, 0.0681], ["N", 0.1667, 0.8333, 0.0681], ["N", 0.0, 0.0, 0.0681], ["N", 0.1667, 0.3333, 0.0681], ["N", 0.3333, 0.6667, 0.0681], ["N", 0.3333, 0.1667, 0.0681], ["N", 0.5, 0.5, 0.0681], ["N", 0.6667, 0.8333, 0.0681], ["N", 0.5, 0.0, 0.0681], ["N", 0.6667, 0.3333, 0.0681], ["N", 0.8333, 0.6667, 0.0681], ["N", 0.8333, 0.1667, 0.0681], ["Ga", 0.0, 0.5, 0.1092], ["Ga", 0.1667, 0.8333, 0.1092], ["Ga", 0.0, 0.0, 0.1092], ["Ga", 0.1667, 0.3333, 0.1092], ["Ga", 0.3333, 0.6667, 0.1092], ["Ga", 0.3333, 0.1667, 0.1092], ["Ga", 0.5, 0.5, 0.1092], ["Ga", 0.6667, 0.8333, 0.1092], ["Ga", 0.5, 0.0, 0.1092], ["Ga", 0.6667, 0.3333, 0.1092], ["Ga", 0.8333, 0.6667, 0.1092], ["Ga", 0.8333, 0.1667, 0.1092], ["N", 0.1667, 0.6667, 0.1227], ["N", 0.3333, 1.0, 0.1227], ["N", 0.1667, 0.1667, 0.1227], ["N", 0.3333, 0.5, 0.1227], ["N", 0.5, 0.8333, 0.1227], ["N", 0.5, 0.3333, 0.1227], ["N", 0.6667, 0.6667, 0.1227], ["N", 0.8333, 1.0, 0.1227], ["N", 0.6667, 0.1667, 0.1227], ["N", 0.8333, 0.5, 0.1227], ["N", 0.0, 0.8333, 0.1227], ["N", 1.0, 0.3333, 0.1227], ["Ga", 0.1667, 0.6667, 0.1639], ["Ga", 0.3333, 1.0, 0.1639], ["Ga", 0.1667, 0.1667, 0.1639], ["Ga", 0.3333, 0.5, 0.1639], ["Ga", 0.5, 0.8333, 0.1639], ["Ga", 0.5, 0.3333, 0.1639], ["Ga", 0.6667, 0.6667, 0.1639], ["Ga", 0.8333, 1.0, 0.1639], ["Ga", 0.6667, 0.1667, 0.1639], ["Ga", 0.8333, 0.5, 0.1639], ["Ga", 0.0, 0.8333, 0.1639], ["Ga", 1.0, 0.3333, 0.1639], ["N", 0.0, 0.5, 0.1773], ["N", 0.1667, 0.8333, 0.1773], ["N", 0.0, 0.0, 0.1773], ["N", 0.1667, 0.3333, 0.1773], ["N", 0.3333, 0.6667, 0.1773], ["N", 0.3333, 0.1667, 0.1773], ["N", 0.5, 0.5, 0.1773], ["N", 0.6667, 0.8333, 0.1773], ["N", 0.5, 0.0, 0.1773], ["N", 0.6667, 0.3333, 0.1773], ["N", 0.8333, 0.6667, 0.1773], ["N", 0.8333, 0.1667, 0.1773], ["Ga", 0.0, 0.5, 0.2185], ["Ga", 0.1667, 0.8333, 0.2185], ["Ga", 0.0, 0.0, 0.2185], ["Ga", 0.1667, 0.3333, 0.2185], ["Ga", 0.3333, 0.6667, 0.2185], ["Ga", 0.3333, 0.1667, 0.2185], ["Ga", 0.5, 0.5, 0.2185], ["Ga", 0.6667, 0.8333, 0.2185], ["Ga", 0.5, 0.0, 0.2185], ["Ga", 0.6667, 0.3333, 0.2185], ["Ga", 0.8333, 0.6667, 0.2185], ["Ga", 0.8333, 0.1667, 0.2185], ["N", 0.1667, 0.6667, 0.2319], ["N", 0.3333, 1.0, 0.2319], ["N", 0.1667, 0.1667, 0.2319], ["N", 0.3333, 0.5, 0.2319], ["N", 0.5, 0.8333, 0.2319], ["N", 0.5, 0.3333, 0.2319], ["N", 0.6667, 0.6667, 0.2319], ["N", 0.8333, 1.0, 0.2319], ["N", 0.6667, 0.1667, 0.2319], ["N", 0.8333, 0.5, 0.2319], ["N", 0.0, 0.8333, 0.2319], ["N", 1.0, 0.3333, 0.2319], ["H", 0.3333, 1.0, 0.2534], ["H", 0.1667, 0.1667, 0.2534], ["H", 0.3333, 0.5, 0.2534], ["H", 0.5, 0.8333, 0.2534], ["H", 0.6667, 0.6667, 0.2534], ["H", 0.6667, 0.1667, 0.2534], ["H", 0.8333, 0.5, 0.2534], ["H", 0.0, 0.8333, 0.2534], ["H", 1.0, 0.3333, 0.2534], ["O", 0.2605, 0.6764, 0.851], ["O", 0.4941, 0.9905, 0.9631], ["O", 0.7779, 0.1799, 0.6745], ["Y", 0.5162, 0.0938, 0.767], ["Ge", 0.0783, 0.5797, 0.8429], ["Y", 0.5692, 0.4207, 0.9259], ["O", 0.9682, 0.8635, 0.8906], ["O", 0.523, 0.9568, 0.8598], ["Ge", 0.9891, 0.564, 0.7797], ["O", 0.0322, 0.7081, 0.7606], ["O", 0.4834, 0.6919, 0.7934], ["O", 0.0059, 0.4073, 0.8536], ["Ge", 0.8022, 0.6731, 0.6909], ["Ge", 0.6563, 0.0887, 0.838], ["O", 0.8365, 0.4831, 0.7998], ["O", 0.9418, 0.7854, 0.7088], ["O", 0.6744, 0.323, 0.63], ["Ge", 0.1382, 0.189, 0.7694], ["O", 0.4948, 0.6825, 0.6749], ["O", 0.241, 0.93, 0.8935], ["O", 0.7434, 0.8975, 0.8895], ["O", 0.3831, 0.1544, 0.8401], ["O", 0.7657, 0.9538, 0.6956], ["O", 0.0746, 0.0285, 0.7534], ["Ge", 0.4877, 0.7466, 0.7568], ["O", 0.6284, 0.5511, 0.7017], ["O", 0.0191, 0.0039, 0.9601], ["Ge", 0.172, 0.1514, 0.9492], ["Ge", 0.1705, 0.0999, 0.6498], ["Ge", 0.2337, 0.855, 0.6595], ["O", 0.548, 0.5352, 0.6304], ["O", 0.2055, 0.9915, 0.6715], ["O", 0.2176, 0.3226, 0.7453], ["Y", 0.3071, 0.8403, 0.9305], ["O", 0.4869, 0.2987, 0.8855], ["O", 0.8006, 0.1508, 0.9602], ["Ge", 0.3568, 0.6197, 0.8723], ["Ge", 0.5747, 0.8707, 0.8847], ["Ge", 0.6051, 0.6987, 0.6477], ["O", 0.0893, 0.6968, 0.6704], ["O", 0.6919, 0.3853, 0.9584], ["O", 0.2598, 0.4941, 0.9251], ["Ge", 0.9101, 0.2602, 0.7626], ["Y", 0.1225, 0.888, 0.7363], ["Ge", 0.4522, 0.0414, 0.6999], ["O", 0.7373, 0.1862, 0.7665], ["O", 0.8026, 0.5273, 0.6718], ["O", 0.3716, 0.8814, 0.6815], ["O", 0.8382, 0.7035, 0.9626], ["O", 0.2646, 0.4396, 0.8711], ["O", 0.4117, 0.6142, 0.7308], ["O", 0.0847, 0.6704, 0.9101], ["O", 0.666, 0.5868, 0.7783], ["Y", 0.8942, 0.9593, 0.8513], ["Y", 0.534, 0.3665, 0.6626], ["O", 0.3263, 0.1677, 0.9626], ["O", 0.1509, 0.475, 0.6788], ["Ge", 0.6493, 0.0044, 0.9482], ["O", 0.0053, 0.4422, 0.7585], ["O", 0.775, 0.7609, 0.6621], ["O", 0.4008, 0.8373, 0.762], ["O", 0.523, 0.7181, 0.8587], ["Y", 0.7872, 0.7818, 0.9234], ["Y", 0.9168, 0.5792, 0.9427], ["O", 0.1522, 0.3376, 0.6271], ["Ge", 0.4723, 0.5645, 0.7022], ["Y", 0.2389, 0.1204, 0.8779], ["Y", 0.8569, 0.0173, 0.6549], ["Ge", 0.9483, 0.5928, 0.6487], ["O", 0.3545, 0.0485, 0.7273], ["O", 0.5535, 0.6239, 0.9185], ["O", 0.592, 0.0523, 0.7209], ["O", 0.0256, 0.0062, 0.6268], ["O", 0.9999, 0.3189, 0.9085], ["O", 0.1141, 0.9859, 0.839], ["Ge", 0.0954, 0.3879, 0.9393], ["Y", 0.3721, 0.8144, 0.8112], ["O", 0.7712, 0.5769, 0.9124], ["O", 0.6721, 0.8597, 0.9589], ["O", 0.6009, 0.447, 0.8313], ["O", 0.2427, 0.8605, 0.6238], ["O", 0.9201, 0.6848, 0.6231], ["O", 0.7848, 0.8272, 0.816], ["Ge", 0.6609, 0.4462, 0.7965], ["O", 0.6713, 0.8209, 0.757], ["O", 0.3717, 0.395, 0.6882], ["O", 0.0257, 0.4665, 0.9611], ["O", 0.8112, 0.155, 0.6258], ["O", 0.5815, 0.9838, 0.9144], ["O", 0.5363, 0.1803, 0.6755], ["O", 0.675, 0.2516, 0.8471], ["O", 0.4579, 0.4797, 0.9626], ["Ge", 0.1699, 0.4869, 0.6436], ["O", 0.1308, 0.2856, 0.9639], ["O", 0.81, 0.0927, 0.8416], ["O", 0.0074, 0.4901, 0.6294], ["O", 0.5584, 0.0162, 0.8072], ["O", 0.3303, 0.2058, 0.6314], ["O", 0.5525, 0.2929, 0.7798], ["Ge", 0.6711, 0.7388, 0.7903], ["O", 0.068, 0.1734, 0.8655], ["Y", 0.142, 0.3129, 0.705], ["Ge", 0.6712, 0.1695, 0.6449], ["Ge", 0.0703, 0.7842, 0.8863], ["O", 0.2923, 0.9622, 0.7938], ["O", 0.0158, 0.6879, 0.8542], ["Ge", 0.7576, 0.0941, 0.7082], ["O", 0.996, 0.2001, 0.7839], ["O", 0.2098, 0.2073, 0.9157], ["O", 0.1202, 0.614, 0.8067], ["O", 0.9166, 0.2116, 0.7251], ["O", 0.3996, 0.739, 0.9014], ["O", 0.2474, 0.2041, 0.7974], ["O", 0.3723, 0.6968, 0.9619], ["Ge", 0.5464, 0.2968, 0.8515], ["Ge", 0.0784, 0.3274, 0.875], ["O", 0.3094, 0.6355, 0.6286], ["Ge", 0.4217, 0.5941, 0.9421], ["Ge", 0.2473, 0.0641, 0.8142], ["O", 0.6634, 0.8464, 0.6268], ["O", 0.5262, 0.0277, 0.6297], ["O", 0.079, 0.1466, 0.6732], ["O", 0.1457, 0.7863, 0.9615]]}, "structure_after_r2scan": {"lattice_angstrom": [[9.567, 5.524, 0.0], [-9.567, 5.524, 0.0], [0.0, 0.0, 47.551]], "sites_fractional": [["Ga", 0.9982, 0.499, 0.5888], ["Ga", 0.1691, 0.8359, 0.5886], ["Ga", 0.004, 0.0016, 0.5882], ["Ga", 0.1675, 0.3356, 0.5894], ["Ga", 0.3289, 0.6658, 0.591], ["Ga", 0.3333, 0.1711, 0.5918], ["Ga", 0.5056, 0.5061, 0.5908], ["Ga", 0.6662, 0.8373, 0.5882], ["Ga", 0.4985, 0.002, 0.5916], ["Ga", 0.6673, 0.3308, 0.5906], ["Ga", 0.8405, 0.6683, 0.5884], ["Ga", 0.832, 0.1679, 0.5885], ["N", 0.1641, 0.6655, 0.576], ["N", 0.3368, 0.0083, 0.5766], ["N", 0.1696, 0.1706, 0.5763], ["N", 0.3384, 0.5027, 0.577], ["N", 0.4957, 0.8333, 0.5772], ["N", 0.5021, 0.3369, 0.5785], ["N", 0.672, 0.6706, 0.5769], ["N", 0.8358, 0.0015, 0.5762], ["N", 0.6648, 0.1666, 0.5758], ["N", 0.8311, 0.4961, 0.5762], ["N", 0.004, 0.8367, 0.5752], ["N", 0.9999, 0.3344, 0.5758], ["Ga", 0.1666, 0.6665, 0.5353], ["Ga", 0.3347, 0.0021, 0.5358], ["Ga", 0.1679, 0.1675, 0.5354], ["Ga", 0.3344, 0.5007, 0.5358], ["Ga", 0.4984, 0.8336, 0.5359], ["Ga", 0.5, 0.3334, 0.5363], ["Ga", 0.6672, 0.6669, 0.5355], ["Ga", 0.8339, 0.0004, 0.5351], ["Ga", 0.6658, 0.1665, 0.5354], ["Ga", 0.8328, 0.4987, 0.5352], ["Ga", 0.001, 0.834, 0.5348], ["Ga", 0.0, 0.3335, 0.5351], ["N", 0.0, 0.5, 0.522], ["N", 0.1667, 0.8333, 0.522], ["N", 0.0, 0.0, 0.522], ["N", 0.1667, 0.3333, 0.522], ["N", 0.3333, 0.6667, 0.522], ["N", 0.3333, 0.1667, 0.522], ["N", 0.5, 0.5, 0.522], ["N", 0.6667, 0.8333, 0.522], ["N", 0.5, 0.0, 0.522], ["N", 0.6667, 0.3333, 0.522], ["N", 0.8333, 0.6667, 0.522], ["N", 0.8333, 0.1667, 0.522], ["Ga", 0.0, 0.5, 0.4808], ["Ga", 0.1667, 0.8333, 0.4808], ["Ga", 0.0, 0.0, 0.4808], ["Ga", 0.1667, 0.3333, 0.4808], ["Ga", 0.3333, 0.6667, 0.4808], ["Ga", 0.3333, 0.1667, 0.4808], ["Ga", 0.5, 0.5, 0.4808], ["Ga", 0.6667, 0.8333, 0.4808], ["Ga", 0.5, 0.0, 0.4808], ["Ga", 0.6667, 0.3333, 0.4808], ["Ga", 0.8333, 0.6667, 0.4808], ["Ga", 0.8333, 0.1667, 0.4808], ["N", 0.1667, 0.6667, 0.4673], ["N", 0.3333, 1.0, 0.4673], ["N", 0.1667, 0.1667, 0.4673], ["N", 0.3333, 0.5, 0.4673], ["N", 0.5, 0.8333, 0.4673], ["N", 0.5, 0.3333, 0.4673], ["N", 0.6667, 0.6667, 0.4673], ["N", 0.8333, 1.0, 0.4673], ["N", 0.6667, 0.1667, 0.4673], ["N", 0.8333, 0.5, 0.4673], ["N", 0.0, 0.8333, 0.4673], ["N", 1.0, 0.3333, 0.4673], ["Ga", 0.1667, 0.6667, 0.4262], ["Ga", 0.3333, 1.0, 0.4262], ["Ga", 0.1667, 0.1667, 0.4262], ["Ga", 0.3333, 0.5, 0.4262], ["Ga", 0.5, 0.8333, 0.4262], ["Ga", 0.5, 0.3333, 0.4262], ["Ga", 0.6667, 0.6667, 0.4262], ["Ga", 0.8333, 1.0, 0.4262], ["Ga", 0.6667, 0.1667, 0.4262], ["Ga", 0.8333, 0.5, 0.4262], ["Ga", 0.0, 0.8333, 0.4262], ["Ga", 1.0, 0.3333, 0.4262], ["N", 0.0, 0.5, 0.4127], ["N", 0.1667, 0.8333, 0.4127], ["N", 0.0, 0.0, 0.4127], ["N", 0.1667, 0.3333, 0.4127], ["N", 0.3333, 0.6667, 0.4127], ["N", 0.3333, 0.1667, 0.4127], ["N", 0.5, 0.5, 0.4127], ["N", 0.6667, 0.8333, 0.4127], ["N", 0.5, 0.0, 0.4127], ["N", 0.6667, 0.3333, 0.4127], ["N", 0.8333, 0.6667, 0.4127], ["N", 0.8333, 0.1667, 0.4127], ["Ga", 0.0, 0.5, 0.3716], ["Ga", 0.1667, 0.8333, 0.3716], ["Ga", 0.0, 0.0, 0.3716], ["Ga", 0.1667, 0.3333, 0.3716], ["Ga", 0.3333, 0.6667, 0.3716], ["Ga", 0.3333, 0.1667, 0.3716], ["Ga", 0.5, 0.5, 0.3716], ["Ga", 0.6667, 0.8333, 0.3716], ["Ga", 0.5, 0.0, 0.3716], ["Ga", 0.6667, 0.3333, 0.3716], ["Ga", 0.8333, 0.6667, 0.3716], ["Ga", 0.8333, 0.1667, 0.3716], ["N", 0.1667, 0.6667, 0.3581], ["N", 0.3333, 1.0, 0.3581], ["N", 0.1667, 0.1667, 0.3581], ["N", 0.3333, 0.5, 0.3581], ["N", 0.5, 0.8333, 0.3581], ["N", 0.5, 0.3333, 0.3581], ["N", 0.6667, 0.6667, 0.3581], ["N", 0.8333, 1.0, 0.3581], ["N", 0.6667, 0.1667, 0.3581], ["N", 0.8333, 0.5, 0.3581], ["N", 0.0, 0.8333, 0.3581], ["N", 1.0, 0.3333, 0.3581], ["H", 0.3333, 1.0, 0.3367], ["H", 0.1667, 0.1667, 0.3367], ["H", 0.3333, 0.5, 0.3367], ["H", 0.5, 0.8333, 0.3367], ["H", 0.6667, 0.6667, 0.3367], ["H", 0.6667, 0.1667, 0.3367], ["H", 0.8333, 0.5, 0.3367], ["H", 0.0, 0.8333, 0.3367], ["H", 1.0, 0.3333, 0.3367], ["Ga", 0.0062, 0.4943, 0.0014], ["Ga", 0.1612, 0.8271, 0.9988], ["Ga", 0.9977, 0.9941, 0.0001], ["Ga", 0.1618, 0.3263, 0.0036], ["Ga", 0.3365, 0.67, 0.001], ["Ga", 0.3342, 0.1644, 0.0012], ["Ga", 0.4938, 0.4944, 0.0011], ["Ga", 0.666, 0.8329, 0.9989], ["Ga", 0.4958, 0.9995, 0.0018], ["Ga", 0.6682, 0.3366, 0.9964], ["Ga", 0.8323, 0.671, 0.9999], ["Ga", 0.8265, 0.1613, 0.9988], ["N", 0.168, 0.6632, 0.0139], ["N", 0.3279, 0.9951, 0.0137], ["N", 0.1656, 0.1621, 0.0145], ["N", 0.3278, 0.4978, 0.014], ["N", 0.5027, 0.8347, 0.0143], ["N", 0.5018, 0.3323, 0.0133], ["N", 0.6612, 0.6646, 0.0129], ["N", 0.8324, 0.9979, 0.013], ["N", 0.6647, 0.1697, 0.0129], ["N", 0.8387, 0.502, 0.0117], ["N", 0.9996, 0.8319, 0.0143], ["N", 0.9934, 0.3241, 0.0143], ["Ga", 0.167, 0.6668, 0.0546], ["Ga", 0.3321, 0.9988, 0.0545], ["Ga", 0.1664, 0.1651, 0.0551], ["Ga", 0.333, 0.5004, 0.055], ["Ga", 0.501, 0.8337, 0.0548], ["Ga", 0.5011, 0.3331, 0.0543], ["Ga", 0.6663, 0.6671, 0.0542], ["Ga", 0.8333, 0.9999, 0.0541], ["Ga", 0.6668, 0.1682, 0.0539], ["Ga", 0.8336, 0.5002, 0.0535], ["Ga", 0.0004, 0.8333, 0.0546], ["Ga", 0.9981, 0.3317, 0.0551], ["N", 0.0, 0.5, 0.0681], ["N", 0.1667, 0.8333, 0.0681], ["N", 0.0, 0.0, 0.0681], ["N", 0.1667, 0.3333, 0.0681], ["N", 0.3333, 0.6667, 0.0681], ["N", 0.3333, 0.1667, 0.0681], ["N", 0.5, 0.5, 0.0681], ["N", 0.6667, 0.8333, 0.0681], ["N", 0.5, 0.0, 0.0681], ["N", 0.6667, 0.3333, 0.0681], ["N", 0.8333, 0.6667, 0.0681], ["N", 0.8333, 0.1667, 0.0681], ["Ga", 0.0, 0.5, 0.1092], ["Ga", 0.1667, 0.8333, 0.1092], ["Ga", 0.0, 0.0, 0.1092], ["Ga", 0.1667, 0.3333, 0.1092], ["Ga", 0.3333, 0.6667, 0.1092], ["Ga", 0.3333, 0.1667, 0.1092], ["Ga", 0.5, 0.5, 0.1092], ["Ga", 0.6667, 0.8333, 0.1092], ["Ga", 0.5, 0.0, 0.1092], ["Ga", 0.6667, 0.3333, 0.1092], ["Ga", 0.8333, 0.6667, 0.1092], ["Ga", 0.8333, 0.1667, 0.1092], ["N", 0.1667, 0.6667, 0.1227], ["N", 0.3333, 1.0, 0.1227], ["N", 0.1667, 0.1667, 0.1227], ["N", 0.3333, 0.5, 0.1227], ["N", 0.5, 0.8333, 0.1227], ["N", 0.5, 0.3333, 0.1227], ["N", 0.6667, 0.6667, 0.1227], ["N", 0.8333, 1.0, 0.1227], ["N", 0.6667, 0.1667, 0.1227], ["N", 0.8333, 0.5, 0.1227], ["N", 0.0, 0.8333, 0.1227], ["N", 1.0, 0.3333, 0.1227], ["Ga", 0.1667, 0.6667, 0.1639], ["Ga", 0.3333, 1.0, 0.1639], ["Ga", 0.1667, 0.1667, 0.1639], ["Ga", 0.3333, 0.5, 0.1639], ["Ga", 0.5, 0.8333, 0.1639], ["Ga", 0.5, 0.3333, 0.1639], ["Ga", 0.6667, 0.6667, 0.1639], ["Ga", 0.8333, 1.0, 0.1639], ["Ga", 0.6667, 0.1667, 0.1639], ["Ga", 0.8333, 0.5, 0.1639], ["Ga", 0.0, 0.8333, 0.1639], ["Ga", 1.0, 0.3333, 0.1639], ["N", 0.0, 0.5, 0.1773], ["N", 0.1667, 0.8333, 0.1773], ["N", 0.0, 0.0, 0.1773], ["N", 0.1667, 0.3333, 0.1773], ["N", 0.3333, 0.6667, 0.1773], ["N", 0.3333, 0.1667, 0.1773], ["N", 0.5, 0.5, 0.1773], ["N", 0.6667, 0.8333, 0.1773], ["N", 0.5, 0.0, 0.1773], ["N", 0.6667, 0.3333, 0.1773], ["N", 0.8333, 0.6667, 0.1773], ["N", 0.8333, 0.1667, 0.1773], ["Ga", 0.0, 0.5, 0.2185], ["Ga", 0.1667, 0.8333, 0.2185], ["Ga", 0.0, 0.0, 0.2185], ["Ga", 0.1667, 0.3333, 0.2185], ["Ga", 0.3333, 0.6667, 0.2185], ["Ga", 0.3333, 0.1667, 0.2185], ["Ga", 0.5, 0.5, 0.2185], ["Ga", 0.6667, 0.8333, 0.2185], ["Ga", 0.5, 0.0, 0.2185], ["Ga", 0.6667, 0.3333, 0.2185], ["Ga", 0.8333, 0.6667, 0.2185], ["Ga", 0.8333, 0.1667, 0.2185], ["N", 0.1667, 0.6667, 0.2319], ["N", 0.3333, 1.0, 0.2319], ["N", 0.1667, 0.1667, 0.2319], ["N", 0.3333, 0.5, 0.2319], ["N", 0.5, 0.8333, 0.2319], ["N", 0.5, 0.3333, 0.2319], ["N", 0.6667, 0.6667, 0.2319], ["N", 0.8333, 1.0, 0.2319], ["N", 0.6667, 0.1667, 0.2319], ["N", 0.8333, 0.5, 0.2319], ["N", 0.0, 0.8333, 0.2319], ["N", 1.0, 0.3333, 0.2319], ["H", 0.3333, 1.0, 0.2534], ["H", 0.1667, 0.1667, 0.2534], ["H", 0.3333, 0.5, 0.2534], ["H", 0.5, 0.8333, 0.2534], ["H", 0.6667, 0.6667, 0.2534], ["H", 0.6667, 0.1667, 0.2534], ["H", 0.8333, 0.5, 0.2534], ["H", 0.0, 0.8333, 0.2534], ["H", 1.0, 0.3333, 0.2534], ["O", 0.2454, 0.6585, 0.8501], ["O", 0.4902, 0.9866, 0.9631], ["O", 0.7618, 0.1651, 0.6752], ["Y", 0.4994, 0.0834, 0.7669], ["Ge", 0.0614, 0.5639, 0.8436], ["Y", 0.5548, 0.4073, 0.9263], ["O", 0.9601, 0.854, 0.8913], ["O", 0.5049, 0.9328, 0.8595], ["Ge", 0.9589, 0.5572, 0.782], ["O", 0.9997, 0.7103, 0.767], ["O", 0.4559, 0.6816, 0.7941], ["O", 0.9847, 0.3931, 0.8552], ["Ge", 0.7999, 0.6698, 0.6933], ["Ge", 0.6341, 0.0701, 0.8382], ["O", 0.8092, 0.4703, 0.8027], ["O", 0.9397, 0.777, 0.7119], ["O", 0.6697, 0.3195, 0.6306], ["Ge", 0.1293, 0.2012, 0.7707], ["O", 0.4927, 0.6784, 0.6747], ["O", 0.2314, 0.9189, 0.8932], ["O", 0.7306, 0.8831, 0.8893], ["O", 0.3622, 0.1363, 0.8405], ["O", 0.769, 0.9535, 0.6981], ["O", 0.0699, 0.0437, 0.7534], ["Ge", 0.4646, 0.7365, 0.7573], ["O", 0.6234, 0.5511, 0.7036], ["O", 0.013, 0.9962, 0.9612], ["Ge", 0.1628, 0.1441, 0.9496], ["Ge", 0.1644, 0.0994, 0.6499], ["Ge", 0.2195, 0.8506, 0.6599], ["O", 0.547, 0.5321, 0.6308], ["O", 0.1963, 0.9899, 0.6717], ["O", 0.2105, 0.3363, 0.747], ["Y", 0.3018, 0.8336, 0.9306], ["O", 0.4626, 0.2774, 0.887], ["O", 0.7941, 0.1443, 0.9601], ["Ge", 0.3404, 0.6027, 0.8721], ["Ge", 0.5594, 0.8499, 0.8846], ["Ge", 0.6082, 0.6951, 0.6484], ["O", 0.0767, 0.6917, 0.6705], ["O", 0.6821, 0.377, 0.9588], ["O", 0.2494, 0.4812, 0.9259], ["Ge", 0.8938, 0.2617, 0.7619], ["Y", 0.1123, 0.8886, 0.7425], ["Ge", 0.4382, 0.0328, 0.6999], ["O", 0.7196, 0.1682, 0.7655], ["O", 0.7935, 0.5212, 0.6734], ["O", 0.3586, 0.8749, 0.6811], ["O", 0.8334, 0.6946, 0.9622], ["O", 0.2438, 0.4224, 0.8716], ["O", 0.3969, 0.6124, 0.7297], ["O", 0.0729, 0.6587, 0.9108], ["O", 0.6274, 0.5642, 0.7802], ["Y", 0.8747, 0.9437, 0.8508], ["Y", 0.5303, 0.3645, 0.6639], ["O", 0.3211, 0.1675, 0.9626], ["O", 0.145, 0.4713, 0.6793], ["Ge", 0.643, 0.9963, 0.948], ["O", 0.9693, 0.443, 0.7578], ["O", 0.7743, 0.7598, 0.6646], ["O", 0.3757, 0.8259, 0.7623], ["O", 0.5095, 0.6944, 0.8601], ["Y", 0.7769, 0.7698, 0.9231], ["Y", 0.9005, 0.5624, 0.9422], ["O", 0.1503, 0.339, 0.6274], ["Ge", 0.4669, 0.5628, 0.7026], ["Y", 0.2156, 0.1027, 0.8783], ["Y", 0.8508, 0.0146, 0.6565], ["Ge", 0.9352, 0.5862, 0.6491], ["O", 0.3416, 0.0389, 0.7278], ["O", 0.5435, 0.6146, 0.9189], ["O", 0.5758, 0.0364, 0.7206], ["O", 0.0185, 0.0061, 0.6271], ["O", 0.9851, 0.3085, 0.9098], ["O", 0.0941, 0.9752, 0.8382], ["Ge", 0.0844, 0.3783, 0.94], ["Y", 0.344, 0.8041, 0.8108], ["O", 0.7559, 0.5621, 0.9123], ["O", 0.6681, 0.854, 0.9591], ["O", 0.5773, 0.4295, 0.834], ["O", 0.2283, 0.8602, 0.6243], ["O", 0.8991, 0.6758, 0.6243], ["O", 0.7602, 0.8074, 0.8165], ["Ge", 0.6329, 0.4307, 0.7989], ["O", 0.6474, 0.8066, 0.7582], ["O", 0.367, 0.3917, 0.6895], ["O", 0.0178, 0.4606, 0.9616], ["O", 0.8067, 0.1526, 0.6264], ["O", 0.5686, 0.9656, 0.9145], ["O", 0.526, 0.1759, 0.6765], ["O", 0.6517, 0.2299, 0.8496], ["O", 0.45, 0.4732, 0.9633], ["Ge", 0.1646, 0.4867, 0.644], ["O", 0.1212, 0.2773, 0.9646], ["O", 0.7886, 0.0748, 0.8403], ["O", 0.0006, 0.4884, 0.6298], ["O", 0.5314, 0.0042, 0.8076], ["O", 0.3251, 0.2047, 0.6317], ["O", 0.5293, 0.275, 0.7826], ["Ge", 0.6417, 0.7215, 0.7914], ["O", 0.0433, 0.1561, 0.8668], ["Y", 0.1368, 0.3108, 0.7058], ["Ge", 0.6643, 0.1644, 0.6451], ["Ge", 0.0607, 0.7728, 0.8869], ["O", 0.2662, 0.9584, 0.7913], ["O", 0.0049, 0.6768, 0.8549], ["Ge", 0.7464, 0.0867, 0.7097], ["O", 0.987, 0.2145, 0.7843], ["O", 0.1893, 0.1927, 0.9157], ["O", 0.0951, 0.5953, 0.8072], ["O", 0.9071, 0.2164, 0.7249], ["O", 0.3818, 0.722, 0.9011], ["O", 0.2294, 0.2072, 0.7997], ["O", 0.366, 0.6907, 0.962], ["Ge", 0.524, 0.2767, 0.8532], ["Ge", 0.0587, 0.3123, 0.8759], ["O", 0.3023, 0.6362, 0.629], ["Ge", 0.4116, 0.5848, 0.9424], ["Ge", 0.2284, 0.0607, 0.8138], ["O", 0.6654, 0.8423, 0.6273], ["O", 0.5197, 0.0232, 0.6298], ["O", 0.0742, 0.1473, 0.6734], ["O", 0.1476, 0.7882, 0.9618]]}, "definitions": "The barrier for holes is the channel's valence edge less the insulator's, and that for electrons is the insulator's conduction edge less the channel's. By our own rule, the glass's valence edge passes over one filled level for every 20 anions, which in oxides usually puts it 0.2 to 0.7 eV under the highest, and with nitrogen can put it further. Its conduction edge passes over up to as many empty levels that are spread over fewer than ten atoms.", "run_times": ["r²SCAN and HSE06 on the channel's crystal (4 atoms): 11 s on 16 vCPUs (Intel Xeon).", "melt, quench and vibrations of the glass with PET-MAD, 6 runs (114 atoms): 2,127 to 2,451 s each on 4 vCPUs (AMD EPYC).", "r²SCAN relaxation of the glass in the DFT code, 6 runs (114 atoms): 154 to 641 s each on 16 vCPUs (AMD EPYC).", "levels of the glass in the DFT code, once with HSE06 and twice with dielectric-dependent PBE0, 6 runs (114 atoms): 334 to 1,002 s each on 16 vCPUs (AMD EPYC, Intel Xeon).", "melt and quench of the insulator on the channel with PET-MAD, 10 runs (291 atoms): 1,271 to 1,868 s each on 16 vCPUs (AMD EPYC).", "r²SCAN relaxation of the stack in the DFT code, 10 runs (381 atoms): 328 to 844 s each on 16 vCPUs (AMD EPYC, Intel Xeon)."]}